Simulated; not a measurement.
{"formula": "BaAg2SiTe2Se2", "space_group": "C2", "property": "electric field gradients and quadrupole couplings", "method": {"name": "r²SCAN+rVV10", "program": "dft", "known_error": "In our tests on 74 crystals, 83 quadrupole couplings of various elements lay typically 10% from the measured ones, and within 25% four times in five, though small ones can be far off."}, "notes": ["The gradients are for atoms at rest. Vzz is the tensor's principal value of largest size. A coupling is the size of eQVzz/h, for the isotope's tabulated quadrupole moment Q (Stone, IAEA, INDC(NDS)-0833, 2021).", "Spin–orbit coupling is left out, which can move the gradients at and beside Te. In our tests it moved some heavy elements' by next to nothing, and Bi's in Bi₂Se₃ by over half.", "The remaining notes are on the crystal's structure and ground state.", "r²SCAN+rVV10 puts Cu's and Ag's filled d levels too high, so such a compound's gap is typically 0.6 to 1.1 eV too narrow, and can close."], "values": {"sites": {"Ag": {"Vzz_1e21_V_per_m2": -12.1, "asymmetry": 0.39}, "Ba": {"Vzz_1e21_V_per_m2": -3.4, "asymmetry": 0.47, "Vzz_axis": "at 86° to its shortest bond (to Se)", "isotope": "137Ba", "quadrupole_coupling_size_MHz": 19.4, "highest_NQR_line_MHz": 10.0}, "Si": {"Vzz_1e21_V_per_m2": 0.72, "asymmetry": 0.6}, "Te": {"Vzz_1e21_V_per_m2": 38.4, "asymmetry": 0.79}, "Se": {"Vzz_1e21_V_per_m2": 24.5, "asymmetry": 0.66}}}, "structure": {"cell": {"a": 11.066, "b": 7.458, "c": 7.248, "beta": 129.98}, "sites": [["Ag", "4c", 0.1793, 0, 0.1977], ["Ba", "2a", 0, 0.4859, 0], ["Si", "2b", 0, 0.0245, 0.5], ["Te", "4c", 0.1539, 0.8118, 0.8509], ["Se", "4c", 0.1618, 0.195, 0.4782]], "relaxed_in": "r²SCAN+rVV10", "starting_structure": "a calculated one from the Open Quantum Materials Database"}, "ground_state": {"method": "r²SCAN+rVV10", "program": "dft", "energy_above_hull_meV_per_atom": 47, "magnetic_order": "none"}, "run_times": {"this_property": ["r²SCAN+rVV10 single point with electric field gradients (8 atoms, 180 k-points): 36 s on 4 vCPUs (AMD EPYC)."]}}